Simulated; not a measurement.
{"step": "Al(N(CH3)2)2(acac)* → Al(N(CH3)2)(acac)* + N(CH3)2*", "abbreviations": {"acac": "acetylacetonate, C5H7O2"}, "face": "NiAl(110)", "about": "Part of a network of reactions for the thermal atomic layer deposition of NiAl on itself. The slab was cut from the crystal at rev-vdW-DF2's lattice (a = 2.881 Å), and is 6.2 Å thick, with its lowest 50% of atoms held and Al and Ni outermost. In rev-vdW-DF2 it had the lowest surface energy of 8 endings of 5 low-index faces that aren't polar, each in its smallest cell, at chemical potentials midway between those of the film's equilibria with its two neighbouring solids. In rev-vdW-DF2's tests of this slab with Cl, CO and an adatom, a finer k-mesh than the energies' moved an energy of adsorption by up to 0.02 eV (1.2%), a wider cell (where the site was the same) by 0.01 eV (1.1%), and more held layers by 0.04 eV (2.9%), where the percentages are of those energies' mean size.", "method": "Plane-wave PAW DFT in our DFT code. rev-vdW-DF2 made the structures and vibrations, from starts that learned potentials proposed, and r²SCAN+rVV10, optB88-vdW and RPBE are single points on those structures. optB88-vdW is close kin to rev-vdW-DF2, so their agreement shows little, and RPBE has no dispersion, so it binds large fragments too weakly. A star marks what is adsorbed. Each fragment is alone in its cell on a clean face, where a film that grows is crowded and rough. Energies are electronic, with no zero-point energy unless they say so. The slab is Al56Ni56, with its lowest 56 atoms held, in a cell of 1.64 nm² by 27.5 Å, with a dipole correction. Its k-mesh is 2×2 shifted for structures and 3×3 for energies, which are extrapolated from a Gaussian smearing of 0.2 eV. Each energy had a search for lower electronic states. rev-vdW-DF2's also tested for a magnet, and the other methods have spin only where it found one. Wavenumbers are with the slab held still, so by the reduced mass the stretch of a bond to one of its atoms is too low, by up to about half where that atom is much the lighter. Reactants and products are each at their lowest found, and apart, from runs that aren't among those timed here. Free molecules and solids were relaxed in rev-vdW-DF2 too, in cells and meshes of their own, and each method has one cutoff for them and the slab. Atoms count as bonded within 1.22 times the sum of their covalent radii plus 0.1 Å, and hollows of different stacking aren't told apart.", "search": "The learned potential PET-MAD began 18 scans and 40 guesses with the bonds half made, and refined the lowest, which it also tried at 24 other places. Another learned potential climbed from 32 copies of the lowest tops. DFT tried 4 of the lowest paths, and a lower one may exist. Moves between sites and conformers are taken to be faster than the step. One calculator jumped between all these structures, which is the likely cause of any warning on its trajectory's energy.", "known_errors": ["Against 15 barriers of small molecules on Ru, Rh, Ir and NiAl, derived from measurements (three are those of functionals that match molecular beams, one of them RPBE), the mean absolute error was 0.41 eV (46% of the mean size) in rev-vdW-DF2, 0.50 (55%) in r²SCAN+rVV10, 0.35 (39%) in optB88-vdW and 0.16 (18%) in RPBE. On average rev-vdW-DF2 put the 7 from the gas 0.56 eV (77%) too low, the 5 splittings on the surface 0.29 eV (31%) too low and the 3 recombinations 0.28 eV (22%) too high. In rev-vdW-DF2, 29 differences between them of over 0.2 eV (0.87 on average) were 58% off, and 86% had the right sign. So rev-vdW-DF2 missed our pass mark (0.2 eV and 25%, with differences under 50% off and 85% right in sign). RPBE met it. Trends between faces are barely tested. No measured case had a halogen, a precursor or a large ligand, or was on Mo or a silicide.", "In all 26 whole reactions that were checked against tabulated enthalpies (of metal halides, carbonyls and RuO₄), all four methods put the way from the gaseous precursor to the film too far uphill, by a mean 1.6 to 1.9 eV a molecule (47% to 57% of the mean size). Their spread doesn't show this error, and how it's shared among the steps is unknown.", "A random 162 steps were searched again on PET-MAD alone, about three times as hard and from another seed. In rev-vdW-DF2 its top was over 0.1 eV lower (about 14% of a typical barrier) in 24, and that much higher in 11. Only 10 of the lower ones were converged saddles that lead to the products, and those were at most 0.5 eV lower.", "As a test of the program alone, VASP made r²SCAN+rVV10 single points on the same structures for 1099 steps of smaller fragments without spin. Its barriers differed from our DFT code's by a mean 0.004 eV (0.6% of their mean size), and by at most 0.03."], "outcome": "The top is a saddle that was converged on DFT's forces, with a negative curvature along its mode. DFT relaxations from its two sides gave the structures before and after it. Those could stop at 0.05 eV/Å, so either may be a shelf and no true minimum.", "top_above_the_reactants_eV": {"rev-vdW-DF2": 0.3, "r²SCAN+rVV10": 0.25, "optB88-vdW": 0.31, "RPBE": 0.23, "range": "0.08 eV, 29% of their mean size (0.06 eV without RPBE)"}, "top_above_the_free_molecule_eV": {"rev-vdW-DF2": -1.77, "r²SCAN+rVV10": -2.0, "optB88-vdW": -1.92, "RPBE": 0.15, "range": "2.15 eV, 147% of their mean size (0.23 eV without RPBE)", "signs": "differ, but only by RPBE's"}, "reaction_energy_eV": {"rev-vdW-DF2": -0.13, "r²SCAN+rVV10": -0.17, "optB88-vdW": -0.09, "RPBE": -0.14, "range": "0.08 eV, 60% of their mean size (0.08 eV without RPBE)", "signs": "agree"}, "rates": {"about": "By transition-state theory, at kT/h over the highest in free energy of the top and the two sides, with no tunnelling, diffusion or count of equivalent paths. Where two fragments meet, a constant is per site, and is to be multiplied by both coverages. The adsorbate's atoms vibrate harmonically on a rigid slab, with imaginary modes and those under 50 cm⁻¹ raised to that, which understates the entropy of what is loosely bound.", "°C": [200, 300, 400], "forward": {"rev-vdW-DF2_zero_point_change_to_the_top_eV": -0.04, "rev-vdW-DF2_prefactor_over_the_top_at_300_°C_per_s": "7.8e+12", "log10_rate_constant_per_s": {"rev-vdW-DF2": [10.1, 10.6, 11.0], "r²SCAN+rVV10": [10.7, 11.1, 11.4], "optB88-vdW": [9.9, 10.5, 10.9], "RPBE": [10.9, 11.3, 11.5], "range": [1.0, 0.8, 0.6], "range_without_RPBE": [0.8, 0.6, 0.5]}}, "backward": {"rev-vdW-DF2_zero_point_change_to_the_top_eV": 0.0, "rev-vdW-DF2_prefactor_over_the_top_at_300_°C_per_s": "4.7e+12", "log10_rate_constant_per_s": {"rev-vdW-DF2": [8.1, 8.9, 9.4], "r²SCAN+rVV10": [8.2, 9.0, 9.6], "optB88-vdW": [8.4, 9.1, 9.7], "RPBE": [8.8, 9.4, 9.9], "range": [0.7, 0.5, 0.5], "range_without_RPBE": [0.3, 0.2, 0.3]}}, "from_the_gas": {"about": "Of an ideal gas that is trapped at every collision, and then either leaves or takes this step, on 15 sites a nm².", "collisions_per_site_and_s_at_10_Pa": [5500.0, 5000.0, 4600.0], "log10_chance_per_collision": {"rev-vdW-DF2": [0.0, 0.0, 0.0], "r²SCAN+rVV10": [0.0, 0.0, 0.0], "optB88-vdW": [0.0, 0.0, 0.0], "RPBE": [-9.7, -9.3, -8.9], "range": [9.7, 9.3, 8.9], "range_without_RPBE": [0.0, 0.0, 0.0]}}}, "in_rev-vdW-DF2": {"apart": {"Al(N(CH3)2)2(acac)*": "Al to 2 Al and 1 Ni; N to 1 Al (×2)", "Al(N(CH3)2)(acac)*": "Al to 1 Al and 1 Ni; N to 1 Al", "N(CH3)2*": "N to 2 Al"}, "along_the_path": {"before": {"eV_against_the_top_on_the_structures_mesh": -0.13, "parting_Al1–N29_Å": 2.19, "bonded": "Al to 2 Al and 1 Ni; N to 1 Al (×2)"}, "top": {"eV_against_the_top_on_the_structures_mesh": 0.0, "parting_Al1–N29_Å": 3.5, "bonded": "Al to 1 Al and 1 Ni; N to 1 Al (×2)"}, "after": {"eV_against_the_top_on_the_structures_mesh": -0.17, "parting_Al1–N29_Å": 4.11, "bonded": "Al to 1 Al and 1 Ni; N to 1 Al; N to 1 Al and 1 Ni"}}, "at_the_top": {"bonds_to_the_slab_Å": {"Al1–Ni(s)": [2.3], "Al1–Al(s)": [2.86], "N20–Al(s)": [2.06], "N29–Al(s)": [1.88]}, "own_bonds_Å": {"C2–C6": 1.5, "Al1–O7": 1.84, "C6–O7": 1.29, "C6–C8": 1.4, "C8–C10": 1.4, "C10–C11": 1.5, "Al1–O15": 1.84, "C10–O15": 1.29, "Al1–N20": 1.96, "C16–N20": 1.48, "N20–C21": 1.48, "C25–N29": 1.45, "N29–C30": 1.45}, "bader_charge_e": -0.27, "bader_charges_e": {"Al1": 2.25, "C2": 0.02, "C6": 0.74, "O7": -1.3, "C8": -0.05, "C10": 0.75, "C11": 0.02, "O15": -1.3, "C16": 0.28, "N20": -1.48, "C21": 0.29, "C25": 0.33, "N29": -1.32, "C30": 0.33}, "work_function_eV": {"clean": 4.87, "with_it": 3.37}, "d_band_centre_of_the_bonded_atoms_when_clean_eV": -1.54, "largest_move_of_a_slab_atom_Å": 0.32, "wavenumbers_cm-1": "19i 30 48 57 74 79 87 93 104 108 116 130 162 181 194 198 207 213 233 250 257 262 266 270 294 303 341 361 380 410 455 495 502 522 539 600 644 682 781 882 929 936 938 1001 1009 1015 1021 1023 1037 1061 1075 1091 1103 1135 1136 1179 1207 1216 1280 1343 1347 1370 1376 1382 1395 1401 1409 1414 1415 1417 1421 1426 1432 1434 1436 1440 1452 1453 1523 1530 2839 2848 2876 2879 2883 2888 2930 2933 2948 2950 2952 2954 2981 2990 3004 3005 3056 3057 3120", "structure_Å": "Al1 0.00 0.00 2.09; C2 0.15 -2.90 5.04; H3 0.47 -2.91 6.09; H4 -0.90 -3.19 4.97; H5 0.72 -3.65 4.48; C6 0.34 -1.56 4.40; O7 0.01 -1.50 3.16; C8 0.86 -0.47 5.12; H9 1.11 -0.62 6.17; C10 1.13 0.78 4.54; C11 1.73 1.89 5.34; H12 2.63 2.25 4.84; H13 1.97 1.59 6.37; H14 1.02 2.74 5.37; O15 0.89 1.06 3.31; C16 -2.74 -0.28 2.95; H17 -2.52 -0.36 4.03; H18 -2.64 -1.28 2.49; H19 -3.79 0.04 2.84; N20 -1.83 0.68 2.30; C21 -1.96 1.98 2.99; H22 -1.27 2.73 2.56; H23 -1.72 1.87 4.07; H24 -2.98 2.37 2.89; C25 3.36 -2.34 2.79; H26 4.39 -2.72 2.93; H27 2.79 -3.11 2.24; H28 2.91 -2.23 3.80; N29 3.33 -1.07 2.08; C30 3.98 -0.04 2.87; H31 5.08 -0.21 2.97; H32 3.57 -0.02 3.90; H33 3.82 0.96 2.43; Al(s) -2.03 0.82 0.26; Ni(s) 0.39 -0.04 -0.18; Al(s) 2.71 -0.85 0.32"}}, "notes": ["Whatever has over nine atoms other than H is in a wider cell than the rest. Each energy is taken against its own cell's clean slab.", "No barrier was sought between the gas and its adsorbed state."], "run_times": ["a search for a fragment's poses with the learned potential PET-MAD (145 atoms): 1,657 s on 16 vCPUs (AMD EPYC).", "a search for a step's saddles with the learned potential PET-MAD (145 atoms): 2,789 s on 16 vCPUs (Intel Xeon).", "rev-vdW-DF2 search for a saddle and its ends in our DFT code, with the learned potential PET-MAD choosing the steps, 2 runs (145 atoms): 756 to 2,149 s each on 16 vCPUs (AMD EPYC, Intel Xeon).", "rev-vdW-DF2 relaxation of a slab in our DFT code (112 atoms): 39 s on 16 vCPUs (AMD EPYC).", "rev-vdW-DF2 single point on a slab in our DFT code, with a search for lower electronic states, 3 runs (112 to 145 atoms): 33 to 602 s each on 16 vCPUs (AMD EPYC).", "r²SCAN+rVV10 single point on a slab in our DFT code, with a search for lower electronic states, 2 runs (112 to 145 atoms): 213 to 305 s each on 16 vCPUs (AMD EPYC).", "optB88-vdW single point on a slab in our DFT code, with a search for lower electronic states, 2 runs (112 to 145 atoms): 73 to 164 s each on 16 vCPUs (AMD EPYC, Intel Xeon).", "RPBE single point on a slab in our DFT code, with a search for lower electronic states, 2 runs (112 to 145 atoms): 48 to 80 s each on 16 vCPUs (AMD EPYC).", "searches for saddles and their ends with a learned potential, and not DFT (145 atoms): 41 s on one shared H100.", "rev-vdW-DF2 force constants of an adsorbate by finite differences in our DFT code, 6 runs (145 atoms): 1,342 to 4,135 s each on 16 vCPUs (AMD EPYC, Intel Xeon)."]}